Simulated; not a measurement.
{"step": "Si• + H₂ → Si–H + H", "site": "a dangling bond on Si, backed by three Si", "place": "0.8 Å into the Si₀.₇₅Ge₀.₂₅ from interface 2, strained Si₀.₇₅Ge₀.₂₅(001) under SiO₂", "stack": "SiO₂ on strained Si₀.₇₅Ge₀.₂₅(001)", "series": ["a molecule that passivates one dangling bond and frees an H atom (at H110, a dangling bond on Si, backed by three Si) in a stack of SiO₂ on strained Si₀.₇₅Ge₀.₂₅(001), by the molecule", "the step X• + H₂ → X–H + H (X is the site's own atom), at the dangling bonds in a stack of SiO₂ on strained Si₀.₇₅Ge₀.₂₅(001)", "X• + H₂ → X–H + H (X is the site's own atom), at the dangling bond that H110 leaves in a stack of SiO₂ on Si(001) (model 3), and in stacks of the same bonding, by the channel's share of Ge"], "model": "The clean cell has 208 atoms and is 10.9 × 10.9 Å in the plane. It repeats 18 Å of Si₀.₇₅Ge₀.₂₅ and 12 Å of amorphous SiO₂, with no vacuum. In the plane the Si₀.₇₅Ge₀.₂₅ has r²SCAN's lattice constant of Si (a = 5.444 Å). The alloy is ordered, but its atoms that bond to the film's anions are all Si, and so are those that bear H. Its band edges are those of a 16-atom cell of another order, which in r²SCAN lay within 0.06 eV (about 10% of the gap) of the mean of six random 64-atom ones. The film is one small, fully bonded network of about 2.2 g/cm³, which stands in for the glass. The channel's atoms with one, two and three bonds to O number 2, 5 and 2 at interface 1, and 2, 5 and 0 at interface 2. The cell has the bonds of a model of SiO₂ on Si(001). That is one of 48 networks that were annealed by switching bonds under a model of springs, with six H atoms on chosen sorts of site. The learned potential PET-MAD relaxed the lowest, and r²SCAN chose among eight for a low energy, a clean gap, a small field in the channel and a usual density. The cell was aged until 47 anneals and pushes with PET-MAD proposed nothing that r²SCAN put 0.01 eV lower. r²SCAN then relaxed its atoms and its period. A real interface has many local structures, and this is only one. The disorder of so small a cell leaves a built-in field of about 0.5 V/nm in the film, in HSE06, which shifts its levels with depth. The alloy's order has two planes of pure Si and two of half Ge in turn, which a trend with depth will follow. The three planes beside interface 2 have no Ge.", "method": "Plane-wave PAW DFT in our DFT code, with waves that fade out about a cutoff of 510 eV and end at 561, the one k-point (¼, ¼, ¼) and 0.01 eV of Gaussian smearing. A model of springs sketched routes for this step, with its possible partners and the sides from which they meet. A learned potential followed those, and proposed 2 routes. The meta-GGA r²SCAN took a single point at each one's top, and relaxed the ends of each, with all atoms free in a fixed lattice. It ran a climbing-image nudged elastic band of five inner images on 2 of them, and the one with about the lowest top is given, with a preference for the named bonds and for low ends. The screened hybrid HSE06 then relaxed that route's ends and band again. The values in the double range-separated hybrid HISS and the long-range corrected hybrid LC-ωPBE are single points on HSE06's structures. The values in r²SCAN+rVV10 and the GGA RPBE are single points on r²SCAN's structures. The periodic images of each stage's fitted dipole are removed by this study's own model of layered dielectrics. Every functional's start, top and end were solved with a search for lower electronic states. This is one step at one site of one model, and another mechanism can be lower. The energies have no vibrations, tunnelling or temperature.", "known_errors": "Against 10 measured activation energies of H₂'s reaction with dangling bonds and of the H's loss, with zero-point terms, HSE06 was 0.35 eV off on average (16% of their size). That missed our marks, but beat predicting no change between like cases. The others' mean misses were: HISS 0.36 eV (17%), r²SCAN 0.39 eV (18%). At the Si and Ge of a channel, its barriers counted from H₂ in the gas were on average 0.33 eV too low (21%), and its energies to free an H atom 0.48 eV too high (18%). Some of the measured barriers count from H₂ dissolved in the oxide, which could move that first error by 0.1 eV (6%) either way. Those are all in Si, SiGe, SiC or SiO₂, and no other material's, passivant's or step's energy was checked. In 162 cases drawn at random, a wider search from another seed found a top over 0.1 eV lower in r²SCAN for 11, by up to 1.05 eV (65% of its barrier). In 124 cases, VASP's r²SCAN barrier on the same structures differed by 0.01 eV on average (0.9%). A site alone was relaxed once from the clean stack's structure, with no search for lower forms. ", "notes": ["In HSE06 and r²SCAN the H that is given off ends bonded to Si7 and Si8, and not as a free atom.", "In HSE06 and r²SCAN the program warned that an end may lie above its minimum, which would make the barrier from it too low.", "In HSE06 the path dips at least 0.15 eV under its end on that side of the top, so the barrier from that dip is higher.", "In r²SCAN the path dips at least 0.09 eV under its end on that side of the top, so the barrier from that dip is higher."], "conventions": "The reaction energy is the end's less the start's. Each is this route's own local minimum, with the reactants or the products side by side, and their lowest form can lie well under it. Atoms keep their numbers in the clean stack, but for added ones and the site's own H, which follow those, and z runs across the layers. Each near atom is given in one periodic image, so a bond may cross the cell's edge. An IAO charge is an atom's charge in our DFT code's intrinsic atomic orbitals.", "bonds_in_HSE06": {"broken": ["H209–H210"], "formed": ["Si7–H209", "Si7–H210", "Si8–H210"]}, "barrier_eV": {"HSE06": 1.09, "HISS": 1.18, "LC-ωPBE": 1.15, "r²SCAN": 1.08, "r²SCAN+rVV10": 1.07, "RPBE": 1.06}, "reverse_barrier_eV": {"HSE06": 0.86, "HISS": 0.88, "LC-ωPBE": 0.83, "r²SCAN": 0.87, "r²SCAN+rVV10": 0.86, "RPBE": 0.86}, "reaction_energy_eV": {"HSE06": 0.23, "HISS": 0.3, "LC-ωPBE": 0.32, "r²SCAN": 0.21, "r²SCAN+rVV10": 0.22, "RPBE": 0.2}, "eV over the neutral dangling bond alone and H₂ in the gas": {"start": {"HSE06": 0.3, "HISS": 0.26, "LC-ωPBE": 0.3, "r²SCAN": 0.25, "r²SCAN+rVV10": 0.16, "RPBE": 0.55}, "top": {"HSE06": 1.39, "HISS": 1.43, "LC-ωPBE": 1.45, "r²SCAN": 1.33, "r²SCAN+rVV10": 1.23, "RPBE": 1.62}, "end": {"HSE06": 0.53, "HISS": 0.56, "LC-ωPBE": 0.62, "r²SCAN": 0.46, "r²SCAN+rVV10": 0.38, "RPBE": 0.75}}, "eV over the neutral passivated site alone and a free H atom": {"start": {"HSE06": -0.88, "HISS": -0.84, "LC-ωPBE": -0.73, "r²SCAN": -1.04, "r²SCAN+rVV10": -1.1, "RPBE": -0.86}, "top": {"HSE06": 0.21, "HISS": 0.34, "LC-ωPBE": 0.42, "r²SCAN": 0.04, "r²SCAN+rVV10": -0.03, "RPBE": 0.21}, "end": {"HSE06": -0.64, "HISS": -0.54, "LC-ωPBE": -0.42, "r²SCAN": -0.83, "r²SCAN+rVV10": -0.88, "RPBE": -0.66}}, "reaction_energy_between_the_separated_parts_eV": {"HSE06": 1.17, "HISS": 1.1, "LC-ωPBE": 1.03, "r²SCAN": 1.29, "r²SCAN+rVV10": 1.26, "RPBE": 1.41}, "agreement_of_the_functionals": {"spread_of_the_barrier": "0.12 eV, or 11% of HSE06's barrier", "all_give_the_reaction_energy_one_sign": true}, "paths": {"HSE06": {"distance_along_it_angstrom": [0.0, 0.85, 1.8, 2.87, 4.07, 4.89, 5.65], "uncorrected_energy_eV": [0.0, 0.04, 0.16, 1.09, 0.08, 0.21, 0.23], "lengths_angstrom": {"Si7–H209": [2.66, 2.42, 2.25, 1.55, 1.47, 1.47, 1.48], "Si7–H210": [3.07, 2.96, 2.75, 1.85, 1.49, 1.55, 1.8], "Si8–H210": [3.17, 3.33, 3.32, 2.68, 2.76, 2.41, 1.7], "H209–H210": [0.74, 0.74, 0.75, 1.13, 2.32, 2.27, 2.27]}}, "r²SCAN": {"distance_along_it_angstrom": [0.0, 0.32, 1.24, 2.1, 2.96, 4.04, 5.01], "uncorrected_energy_eV": [0.0, 0.01, 0.07, 0.23, 1.08, 0.12, 0.21], "lengths_angstrom": {"Si7–H209": [2.66, 2.63, 2.45, 2.18, 1.56, 1.47, 1.48], "Si7–H210": [3.07, 3.01, 2.89, 2.61, 1.86, 1.52, 1.81], "Si8–H210": [3.2, 3.2, 3.34, 3.2, 2.69, 2.55, 1.71], "H209–H210": [0.74, 0.74, 0.74, 0.75, 1.13, 2.27, 2.28]}}}, "hydrogen's_vibrations_in_r²SCAN": {"moving_atoms_with_all_others_held": ["H209", "H210"], "harmonic_modes_per_cm": {"start": [176, 228, 263, 428, 478, 4402], "top": ["1253i", 322, 416, 673, 838, 1917], "end": [494, 598, 809, 867, 1153, 2220], "H₂ in the gas": [4437]}, "zero_point_energy_to_add_eV": {"barrier": {"H": -0.112, "D": -0.079}, "top_over_H₂_in_the_gas": {"H": -0.02, "D": -0.01}, "reverse_barrier": {"H": -0.122, "D": -0.087}, "reaction_energy": {"H": 0.01, "D": 0.007}}}, "rates": {"about": "Estimates as (kT/h) exp(−barrier/kT), with any zero-point term above, and with no entropy or tunnelling. They are for atoms that already lie as at that end, so the supply of a reactant isn't in them. A barrier under 0.15 eV has none, nor has a path with no top between its ends, or an end that is held or that lies over a dip. The isotope ratio is from the harmonic partition functions of the modes above. An error of 0.1 eV is a factor of 18 at 125 °C, and of 6 at 400 °C.", "forward at 125 °C": {"log10_per_second": {"HSE06": 0.5, "HISS": -0.6, "LC-ωPBE": -0.2, "r²SCAN": 0.7, "r²SCAN+rVV10": 0.8, "RPBE": 0.9}, "spread_in_decades": 1.5, "rate_over_that_with_D_for_every_moving_H": 4.2}, "forward at 400 °C": {"log10_per_second": {"HSE06": 5.8, "HISS": 5.2, "LC-ωPBE": 5.4, "r²SCAN": 5.9, "r²SCAN+rVV10": 6.0, "RPBE": 6.0}, "spread_in_decades": 0.8, "rate_over_that_with_D_for_every_moving_H": 2.7}, "reverse at 125 °C": {"log10_per_second": {"r²SCAN": 3.5, "r²SCAN+rVV10": 3.6, "RPBE": 3.6}, "spread_in_decades": 0.1, "rate_over_that_with_D_for_every_moving_H": 2.6}, "reverse at 400 °C": {"log10_per_second": {"r²SCAN": 7.5, "r²SCAN+rVV10": 7.6, "RPBE": 7.6}, "spread_in_decades": 0.1, "rate_over_that_with_D_for_every_moving_H": 1.8}}, "electrons_in_HSE06": {"gap of Si₀.₇₅Ge₀.₂₅, eV": 0.91, "start": {"iao_charges": {"H209": -0.03, "H210": 0.03, "Si7": -0.02}, "hirshfeld_spins": {"Si7": 0.53}, "localised orbitals over the valence edge of Si₀.₇₅Ge₀.₂₅": [{"eV": -0.38, "spin": "up", "filling": 1.0, "largest_shares": {"Si7": 0.34}}, {"eV": 0.99, "spin": "down", "filling": 0.0, "largest_shares": {"Si7": 0.28, "Si8": 0.05}}]}, "top": {"iao_charges": {"H209": 0.02, "H210": -0.01, "Si7": 0.08}, "hirshfeld_spins": {"H210": 0.28, "Si7": 0.2, "Si16": 0.15, "H209": 0.08}, "localised orbitals over the valence edge of Si₀.₇₅Ge₀.₂₅": [{"eV": -0.1, "spin": "up", "filling": 1.0, "largest_shares": {"H210": 0.17, "Si16": 0.13, "Si7": 0.08, "H209": 0.07}}]}, "end": {"iao_charges": {"H209": -0.07, "H210": -0.09, "Si7": 0.16}, "hirshfeld_spins": {"Si7": 0.15, "H210": 0.14, "Si8": 0.12, "Si16": 0.12}, "localised orbitals over the valence edge of Si₀.₇₅Ge₀.₂₅": [{"eV": -0.04, "spin": "up", "filling": 1.0, "largest_shares": {"H210": 0.1, "Si16": 0.08, "Si11": 0.08, "Si7": 0.08}}, {"eV": 0.83, "spin": "down", "filling": 0.0, "largest_shares": {"H210": 0.14, "Si7": 0.1, "Si16": 0.1, "Si11": 0.09}}]}}, "ends_in_HSE06": {"start": [{"atom": "H209", "bonds_angstrom": {"H210": 0.742}}, {"atom": "H210", "bonds_angstrom": {"H209": 0.742}}, {"atom": "Si7", "bonds_angstrom": {"Si15": 2.338, "Si16": 2.341, "Si8": 2.413}, "bond_angles_degrees": [110.0, 110.9, 111.2]}], "end": [{"atom": "H209", "bonds_angstrom": {"Si7": 1.477}}, {"atom": "H210", "bonds_angstrom": {"Si8": 1.699, "Si7": 1.801}, "bond_angles_degrees": [89.1]}, {"atom": "Si7", "bonds_angstrom": {"H209": 1.477, "H210": 1.801, "Si15": 2.348, "Si16": 2.419}, "bond_angles_degrees": [77.1, 87.1, 108.6, 112.9, 117.4, 151.3]}]}, "near_atoms_in_HSE06_angstrom": {"start": {"H210": [1.21, -0.48, -1.48], "H209": [0.67, -0.91, -1.2], "Si7": [0.61, -1.18, 1.45], "O170": [-0.52, 1.49, -2.09], "Si8": [2.28, 0.56, 1.32], "O185": [2.52, 1.05, -0.25], "O161": [-2.31, 1.47, -0.16], "Si15": [-1.32, -0.36, 2.5], "Si120": [-1.27, 2.41, -0.98], "O155": [-0.2, 3.1, 0.0], "O167": [-2.01, -1.87, -1.95], "O186": [0.19, -3.34, -1.61], "Si140": [-0.57, 0.87, -3.59], "O175": [-1.66, -3.33, 0.24], "Si14": [1.4, 2.3, 2.64], "Si128": [-1.39, -3.26, -1.37], "O159": [0.5, -0.3, -3.9], "Si23": [-0.03, 0.99, 3.95], "Si5": [0.36, 3.9, 1.31], "O146": [2.78, -2.71, -1.79], "Si16": [1.45, -3.06, 2.56], "Si129": [3.61, 2.06, -0.92], "Si116": [1.54, -3.52, -2.48], "O194": [1.27, -2.86, -3.93], "Si24": [2.82, -1.75, 3.93], "Si118": [1.16, -1.48, -4.79]}, "top, those over 0.1 Å from the start": {"H210": [0.0, 0.0, 0.0], "H209": [0.22, -1.1, -0.18], "Si7": [0.6, -1.15, 1.32]}, "end, those over 0.1 Å from the start": {"H210": [0.54, 0.58, 0.91], "H209": [0.38, -1.45, -0.11], "Si7": [0.54, -1.17, 1.33], "Si8": [2.2, 0.63, 1.26], "O159": [0.53, -0.34, -3.81]}}, "other_routes_in_r²SCAN": ["Its top lies 0.02 eV over the given one's."], "run_times": ["r²SCAN relaxation in our DFT code (208 atoms): 37 s on 16 vCPUs (AMD EPYC).", "r²SCAN single point with a search for lower states in our DFT code, 5 runs (207 to 209 atoms): 97 to 168 s each on 16 vCPUs (AMD EPYC).", "sketches of the reaction's routes from a model of springs: 2 s on 2 vCPUs (AMD EPYC).", "searches for saddles and their ends with a learned potential, and not DFT (209 atoms): 18 s on one shared H100.", "r²SCAN single point in our DFT code, 2 runs (209 atoms): 47 s each on 16 vCPUs (AMD EPYC).", "r²SCAN relaxation of a reaction's end in our DFT code, 8 runs (207 to 209 atoms): 72 to 342 s each on 16 vCPUs (AMD EPYC, Intel Xeon).", "r²SCAN elastic band in our DFT code, 2 runs (209 atoms): 805 to 1,674 s each on 16 vCPUs (AMD EPYC).", "HSE06 relaxation in our DFT code (208 atoms): 221 s on 16 vCPUs (AMD EPYC).", "HSE06 single point with a search for lower states in our DFT code (208 atoms): 34 s on one H100.", "HSE06 relaxation of a reaction's end in our DFT code, 3 runs (207 to 209 atoms): 18 to 22 s each on one H200.", "HSE06 elastic band in our DFT code (209 atoms): 197 s on one H200.", "HSE06 single point with a search for lower states in our DFT code, 4 runs (207 to 209 atoms): 30 to 39 s each on one H200.", "HISS single point with a search for lower states in our DFT code, 5 runs (207 to 209 atoms): 43 to 58 s each on one H200.", "RPBE single point with a search for lower states in our DFT code, 5 runs (207 to 209 atoms): 51 to 109 s each on 16 vCPUs (AMD EPYC).", "r²SCAN+rVV10 single point with a search for lower states in our DFT code, 5 runs (207 to 209 atoms): 75 to 134 s each on 16 vCPUs (AMD EPYC).", "LC-ωPBE single point with a search for lower states in our DFT code, 4 runs (207 to 209 atoms): 63 to 68 s each on one H200.", "LC-ωPBE single point with a search for lower states in our DFT code (209 atoms): 70 s on one H100.", "r²SCAN displacements of hydrogen in our DFT code, 3 runs (209 atoms): 381 to 442 s each on 16 vCPUs (AMD EPYC)."]}